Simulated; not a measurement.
{"formula": "Bi2S3", "space_group": "C2/m", "property": "electric field gradients and quadrupole couplings", "method": {"name": "r²SCAN+rVV10", "program": "dft", "known_error": "In our tests on 74 crystals, 83 quadrupole couplings of various elements lay typically 10% from the measured ones, and within 25% four times in five, though small ones can be far off."}, "notes": ["The gradients are for atoms at rest. Vzz is the tensor's principal value of largest size. A coupling is the size of eQVzz/h, for the isotope's tabulated quadrupole moment Q (Stone, IAEA, INDC(NDS)-0833, 2021, and for Bi arXiv:2503.19488). A site's number counts its element's sites in the structure's order. The gradients are calculated with harder PAW data than usual, which can change the gradients at elements other than Bi by about a tenth.", "Spin–orbit coupling is left out, which can move the gradients at and beside Bi. In our tests it moved some heavy elements' by next to nothing, and Bi's in Bi₂Se₃ by over half.", "The remaining notes are on the crystal's structure and ground state.", "The ground state's two gaps alone don't show whether spin–orbit coupling has inverted the bands.", "Without spin–orbit coupling, the gap in r²SCAN+rVV10 of a compound of Pb, Bi or Po can be far wider than the real one, as it is in PbTe and Bi₂Te₃.", "With spin–orbit coupling a gap in r²SCAN+rVV10 is usually too narrow, unless the bands are inverted, so it needn't be nearer the real one than the gap without."], "values": {"sites": {"Bi1": {"Vzz_1e21_V_per_m2": 16.1, "asymmetry": 0.75, "Vzz_axis": "at 67° to its shortest bond (to S)", "isotope": "209Bi", "quadrupole_coupling_size_MHz": 164, "highest_NQR_line_MHz": 26.0}, "Bi2": {"Vzz_1e21_V_per_m2": 10.0, "asymmetry": 0.03, "Vzz_axis": "at 71° to its shortest bond (to S)", "isotope": "209Bi", "quadrupole_coupling_size_MHz": 102, "highest_NQR_line_MHz": 17.0}, "Bi3": {"Vzz_1e21_V_per_m2": 9.42, "asymmetry": 0.2, "Vzz_axis": "at 77° to its shortest bond (to S)", "isotope": "209Bi", "quadrupole_coupling_size_MHz": 96.1, "highest_NQR_line_MHz": 16.0}, "S1": {"Vzz_1e21_V_per_m2": 5.55, "asymmetry": 0.77, "isotope": "33S", "quadrupole_coupling_size_MHz": 9.31, "highest_NQR_line_MHz": 5.09}, "S2": {"Vzz_1e21_V_per_m2": -9.2, "asymmetry": 0.22, "isotope": "33S", "quadrupole_coupling_size_MHz": 15.4, "highest_NQR_line_MHz": 7.78}, "S3": {"Vzz_1e21_V_per_m2": -4.76, "asymmetry": 0.2, "isotope": "33S", "quadrupole_coupling_size_MHz": 7.98, "highest_NQR_line_MHz": 4.02}, "S4": {"Vzz_1e21_V_per_m2": 2.58, "asymmetry": 0.65, "isotope": "33S", "quadrupole_coupling_size_MHz": 4.33, "highest_NQR_line_MHz": 2.32}, "S5": {"Vzz_1e21_V_per_m2": -2.1, "asymmetry": 0.4, "isotope": "33S", "quadrupole_coupling_size_MHz": 3.53, "highest_NQR_line_MHz": 1.81}}}, "structure": {"cell": {"a": 17.387, "b": 4.026, "c": 11.217, "beta": 95.25}, "sites": [["Bi", "4i", 0.1507, 0, 0.467], ["Bi", "4i", 0.1637, 0, 0.0784], ["Bi", "4i", 0.4804, 0, 0.202], ["S", "2a", 0, 0, 0], ["S", "4i", 0.0321, 0, 0.6459], ["S", "4i", 0.2947, 0, 0.3913], ["S", "4i", 0.3234, 0, 0.0865], ["S", "4i", 0.3633, 0, 0.7447]], "relaxed_in": "r²SCAN+rVV10", "starting_structure": "a calculated one from the Alexandria database"}, "ground_state": {"method": "r²SCAN+rVV10", "program": "dft", "energy_above_hull_meV_per_atom": 32, "magnetic_order": "none"}, "notes_on_the_results": {"notes": ["By Löwdin's projections, Bi1's p orbital along the axis of Vzz holds 0.69 electrons, and the two across it 0.74 each on average; Bi2's p orbital along the axis of Vzz holds 0.69 electrons, and the two across it 0.73 each on average; Bi3's p orbital along the axis of Vzz holds 0.71 electrons, and the two across it 0.74 each on average. These counts move charge from anions to cations, so they compare only between sites with like neighbours, and to about 0.03 electron. In our tests an imbalance of under 0.2 electron followed the gradient poorly.", "The remaining notes are on the crystal's structure and ground state.", "The crystal lies 32 meV per atom above another structure of this formula, a measured one (COD 9003474) in space group Pnma."]}, "run_times": {"this_property": ["r²SCAN+rVV10 single point with electric field gradients (15 atoms, 108 k-points, 800 eV cutoff): 30 s on 16 vCPUs (AMD EPYC).", "r²SCAN+rVV10 single point (15 atoms, 108 k-points): 10 s on 16 vCPUs (AMD EPYC).", "Together these used 11 vCPU-minutes."]}}